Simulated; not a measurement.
{"formula": "TlPO4", "space_group": "Cmcm", "property": "effective masses", "method": {"name": "r²SCAN without spin–orbit coupling or phonons, as the bare bands' conductivity masses, averaged over each edge's carriers at 300 K", "program": "The DFT code and BoltzTraP2 26.3.1"}, "notes": ["A carrier's mass is the harmonic mean over directions.", "The distance to the next band is the least at one k-point, among the states within 0.1 eV of the edge.", "Coordinates of k are in the reciprocal axes of the conventional cell.", "The remaining notes are on the crystal's structure and ground state.", "The gap in r²SCAN is typically 20 to 30% too narrow, by our tests."], "caution": "Some of these results are doubtful; see the notes after them.", "structure": {"cell": {"a": 5.441, "b": 8.097, "c": 7.151}, "sites": [["Tl", "4a", 0, 0, 0], ["P", "4c", 0, 0.3546, 0.25], ["O", "8f", 0, 0.2577, 0.0673], ["O", "8g", 0.2335, 0.467, 0.25]], "relaxed_in": "r²SCAN", "starting_structure": "a measured one from the Crystallography Open Database"}, "values": {"electron_mass_mₑ": 0.34, "electron_masses_by_direction_mₑ": {"along c": 0.32, "along b": 0.34, "along a": 0.36}, "electron_density_of_states_mass_mₑ": 0.34, "effective_density_of_conduction_states_at_300_K_per_cm3": 4.9e+18, "conduction_bottom_at": "Γ", "distance_to_the_next_conduction_band_eV": 2.99, "hole_mass_mₑ": 1.8, "hole_masses_by_direction_mₑ": {"along a": 1.6, "along c": 1.7, "along b": 2.0}, "hole_density_of_states_mass_mₑ": 1.8, "effective_density_of_valence_states_at_300_K_per_cm3": 5.9e+19, "valence_top_at": "zone-boundary point k = (0, 1, 0)", "distance_to_the_next_valence_band_eV": 0.03}, "ground_state": {"method": "r²SCAN", "program": "dft", "energy_above_hull_meV_per_atom": 0, "magnetic_order": "none"}, "notes_on_the_results": {"notes": ["The gap of these bands, 1.43 eV, is well under HSE06's with spin–orbit coupling, 2.54, so their edges may be other states than the real ones, or have other shapes."], "on_the_method": {"known_error": "These bands' gap is far from HSE06's, which our tests don't cover, and a light band's mass can then be off by a factor of two or more."}}, "run_times": {"this_property": ["r²SCAN single point with band energies, 2 runs (12 atoms, 60 k-points): 10 s (bands at 69 k-points) and 10 s (bands at 35 k-points) on 4 vCPUs (AMD EPYC).", "r²SCAN single point with band energies, 4 runs (12 atoms, 60 k-points): from 7 s (bands at 254 k-points) to 11 s (bands at 320 k-points) on 16 vCPUs (AMD EPYC), summing to 35 s.", "BoltzTraP2, band interpolation and Boltzmann transport (12 atoms, 4 bands, 515 irreducible k-points): 35 s on 4 vCPUs (AMD EPYC).", "Together these used 13 vCPU-minutes."]}}